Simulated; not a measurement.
{"formula": "Sc4Au5In", "space_group": "P4/mmm", "property": "relaxed structure and formation energy", "method": {"name": "r²SCAN", "program": "our DFT code", "known_error": "On alloys and other crystals with few anions or none in our tests, it missed measured formation enthalpies by 0.05 eV per atom and volumes by 1.5% on average. Its competing phases and elements may have used any of our builds. Put on one zero, their energies agreed within 0.13 meV per atom in nine of ten, but about one magnetic run in fifty ended in another state."}, "notes": ["A learned potential took the relaxation's first steps, and DFT finished it. No distortion of lower symmetry was looked for, except any that an order of spins or orbitals brings, so the crystal may be unstable against one.", "The values with spin–orbit coupling rest on a further run, with no atom moved. All the others leave it out. In our tests on six compounds, our DFT code and VASP differed by 0.01 eV per atom on average in the coupling's effect on the formation energy.", "The hull is built from a list of measured and predicted phases of these elements, in the same method. Most of those were relaxed by a learned potential and then loosely by DFT, which in a few left the potential's cell as it was.", "In our tests the cohesive energies of 22 transition metals missed by 0.4 eV per atom on average, and a compound carries its elements' errors in proportion.", "The states at the Fermi level are averaged over about 0.1 eV.", "A label such as Sc1 counts that element's sites, in the structure's order.", "The formation energy is relative to hcp Sc (ferromagnetic in r²SCAN, unlike the real metal; the moments lower that metal by about 40 meV per Sc atom), fcc Au and tetragonal In.", "Our list of phases has no other structure of this formula, so none was compared."], "structure": {"cell": {"a": 3.416, "c": 16.746}, "sites": [["Sc", "2g", 0, 0, 0.0999], ["Sc", "2g", 0, 0, 0.3008], ["Au", "1c", 0.5, 0.5, 0], ["Au", "2h", 0.5, 0.5, 0.199], ["Au", "2h", 0.5, 0.5, 0.3895], ["In", "1b", 0, 0, 0.5]], "relaxed_in": "r²SCAN", "before_relaxation": {"source": "a calculated one from the Alexandria database", "space_group": "P4/mmm", "cell": {"a": 3.414, "c": 17.102}, "sites": [["Sc", "2g", 0, 0, 0.0996], ["Sc", "2g", 0, 0, 0.2995], ["Au", "1c", 0.5, 0.5, 0], ["Au", "2h", 0.5, 0.5, 0.1975], ["Au", "2h", 0.5, 0.5, 0.3885], ["In", "1b", 0, 0, 0.5]]}}, "values": {"formation_energy_eV_per_atom": -0.765, "energy_above_hull_meV_per_atom": 81, "cohesive_energy_eV_per_atom": 4.33, "band_gap_eV": 0.0, "states_at_fermi_level_per_eV_per_atom": 0.54, "unenhanced_sommerfeld_coefficient_mJ_per_K2_per_mol_of_atoms": 1.28, "density_g_per_cm3": 10.88, "volume_Å3_per_atom": 19.54, "magnetic_order": "none", "formation_energy_with_spin_orbit_eV_per_atom": -0.789, "band_gap_with_spin_orbit_eV": 0.0, "states_at_fermi_level_with_spin_orbit_per_eV_per_atom": 0.51, "dimensions_of_bonding": 3, "is_polar": false, "nearest_neighbours_Å": {"Sc–Au": 2.83, "Au–In": 3.04}, "neighbours": {"Sc1": "8 Au (4 at 2.93 and 4 at 2.94 Å) and 6 Sc (1 at 3.35, 1 at 3.37 and 4 at 3.42 Å)", "Sc2": "8 Au (4 at 2.83 and 4 at 2.96 Å), 1 In at 3.34 Å and 5 Sc (1 at 3.37 and 4 at 3.42 Å)", "Au1": "8 Sc at 2.94 Å and 6 Au (2 at 3.33 and 4 at 3.42 Å)", "Au2": "8 Sc (4 at 2.93 and 4 at 2.96 Å) and 6 Au (1 at 3.19, 1 at 3.33 and 4 at 3.42 Å)", "Au3": "4 Sc at 2.83 Å, 4 In at 3.04 Å and 5 Au (1 at 3.19 and 4 at 3.42 Å)", "In": "8 Au at 3.04 Å, 2 Sc at 3.34 Å and 4 In at 3.42 Å"}, "lowest_mixture_of_other_formulas": [{"formula": "Sc2Au2In", "space_group": "P4_2/mnm", "share_of_atoms": 0.5, "formation_energy_eV_per_atom": -0.825, "structure_is_from": "the Materials Project"}, {"formula": "ScAu2", "space_group": "I4/mmm", "share_of_atoms": 0.3, "formation_energy_eV_per_atom": -0.874, "structure_is_from": "the Materials Project"}, {"formula": "ScAu", "space_group": "Cmcm", "share_of_atoms": 0.2, "formation_energy_eV_per_atom": -0.86, "structure_is_by_analogy": true}], "energy_above_that_mixture_meV_per_atom": 81}, "notes_on_the_results": {"notes": ["The ScAu in the mixture lies 5 meV per atom below a measured form, which is in space group Pm-3m (COD 1510291).", "No lower state came from starting with parallel or opposed spins."]}, "run_times": {"relaxation_and_ground_state": ["The learned potential PET-MAD, first guess at the structure, which DFT may not use (10 atoms): 14 s on 4 vCPUs (AMD EPYC).", "Our DFT code, r²SCAN single point, 9 runs (10 atoms): from 11 s (200 k-points, light settings) to 37 s (200 k-points, spin-polarised, light settings) on 4 vCPUs, summing to 2.8 min.", "Our DFT code, r²SCAN single point, 2 runs (20 atoms, 100 k-points, spin-polarised, light settings): 11 to 13 s each on 16 vCPUs (AMD EPYC).", "Our DFT code, r²SCAN relaxation (10 atoms, 256 k-points, 5 steps): 8 s on 16 vCPUs (AMD EPYC).", "Our DFT code, r²SCAN single point with band energies (10 atoms, 256 k-points, bands at 126 k-points): 9 s on 16 vCPUs (AMD EPYC).", "Our DFT code, r²SCAN single point with density of states (10 atoms, 98 k-points, 784-point k-mesh for the density of states): 19 s on 4 vCPUs (AMD EPYC).", "Our DFT code, r²SCAN+SOC single point with density of states (10 atoms, 98 k-points, 784-point k-mesh for the density of states): 18 s on 16 vCPUs (AMD EPYC).", "Together these used 29 vCPU-minutes."]}}